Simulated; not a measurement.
{"formula": "Tl3AtBr2", "space_group": "Immm", "property": "spin–orbit splittings at the band edges", "method": {"name": "r²SCAN with spin–orbit coupling", "program": "dft", "known_error": "In our tests on 11 semiconductors with no atom heavier than tellurium, r²SCAN's split-off energies were typically 5% under the measured ones (in Carrier and Wei, arXiv:cond-mat/0403409), while its gaps are usually too narrow, and its spin splittings have had only one test against measurement (Sakano et al., arXiv:1205.3005)."}, "notes": ["The bands, and so the gap, were made self-consistent with spin–orbit coupling, with no atom moved.", "The crystal has an inversion, which with time reversal keeps every level twofold, so no band's spins are split.", "The ground state's gap with the coupling is from another run, whose band edges were sought in another way.", "Coordinates of k are in the reciprocal axes of the conventional cell.", "The remaining notes are on the crystal's structure and ground state.", "Nearly all the compounds of At from which the hull is built are copies of like elements' compounds, so a missing competing phase is likelier than usual.", "Spin–orbit coupling, left out unless a result names it, is strong in At. In our r²SCAN tests it raised four astatides' formation energies by 0.2 eV per At atom, lowered KAtF₄'s by as much, and narrowed the astatides' gaps by up to 0.9 eV.", "Without spin–orbit coupling, the gap in r²SCAN+rVV10 of a halide of Tl or Pb is typically about 10% too narrow.", "With spin–orbit coupling a gap in r²SCAN+rVV10 is usually too narrow, so it needn't be nearer the real one than the gap without."], "structure": {"cell": {"a": 4.795, "b": 6.797, "c": 14.227}, "sites": [["Tl", "2a", 0, 0, 0], ["Tl", "4i", 0, 0, 0.3183], ["At", "2d", 0.5, 0, 0.5], ["Br", "4j", 0.5, 0, 0.1618]], "relaxed_in": "r²SCAN+rVV10", "starting_structure": "a guess, made by putting other elements into another crystal's structure, with its cell estimated from like compounds, by learned potentials and a fit to DFT's volumes"}, "values": {"r²SCAN_gap_without_the_coupling_eV": 1.97, "r²SCAN_gap_with_the_coupling_eV": 1.51, "valence_top_at": "zone-boundary point k = (0.5, 0.5, 0)", "conduction_bottom_at": "zone-boundary point k = (0, 0.5, 0.5)", "valence_spin_splitting_meV": 0, "valence_spin_splitting_coefficient_α_eV_Å": 0, "conduction_spin_splitting_meV": 0, "conduction_spin_splitting_coefficient_α_eV_Å": 0}, "ground_state": {"method": "r²SCAN+rVV10", "program": "dft", "energy_above_hull_meV_per_atom": 40, "magnetic_order": "none"}, "notes_on_the_results": {"notes": ["Without the coupling, neither edge is a threefold level that lies clear of the other bands, so no split-off energy is given."]}, "run_times": {"this_property": ["r²SCAN single point, 2 runs (6 atoms): 7 s (48 k-points) and 11 s (160 k-points) on 4 vCPUs (Intel Xeon).", "r²SCAN single point with band energies, 2 runs (6 atoms, 48 k-points): 15 s (bands at 62 k-points) and 20 s (bands at 63 k-points) on 4 vCPUs (Intel Xeon).", "r²SCAN+SOC single point with band energies (6 atoms, 48 k-points, with a search for the band edges over many further k-points): 78 s on 16 vCPUs (Intel Xeon).", "Together these used 24 vCPU-minutes."]}}